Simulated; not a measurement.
{"formula": "MnF2", "space_group": "P4_2/mnm", "property": "relaxed structure and ground state", "method": {"name": "optB88-vdW", "program": "VASP 6.6.1", "in_general": "The crystal is relaxed with density functional theory in VASP, a plane-wave PAW code, using optB88-vdW, a nonlocal van der Waals functional, with spin. DFT starts from a learned potential's guess (PET-MAD or PET-OMat) where that lies near the starting structure, and from the starting structure too where the guess goes far. A few collinear magnetic orders are tried wherever a moment survives, and the relaxation keeps the starting symmetry unless such an order lowers it. All this is at 0 K, for perfectly ordered crystals, without zero-point energy, spin–orbit coupling or a Hubbard U. VASP gives the energies, forces and stresses, and our own optimiser moves the atoms and the cell, with the stress corrected for the finite cutoff.", "caveats": ["This functional's exchange is a GGA's, which makes a magnetic insulator's gap far too narrow, or closes it. In our test rev-vdW-DF2 gave NiCl₂ 1.0 eV, where HSE06 gave 4.2."]}, "notes": ["This functional's exchange is a GGA's, which makes a magnetic insulator's gap far too narrow, or closes it. In our test rev-vdW-DF2 gave NiCl₂ 1.0 eV, where HSE06 gave 4.2."], "values": {"volume_Å3_per_atom": 13.18, "density_g_per_cm3": 3.9, "formation_energy_eV_per_atom": -2.529, "band_gap_eV": 2.23, "least_direct_gap_eV": 2.31, "magnetic_order": "antiferromagnetic", "net_spin_moment_μB_per_formula_unit": 0.0, "largest_atomic_spin_moment_μB": 4.14}, "structure": {"cell": {"a": 4.887, "c": 3.312}, "sites": [["Mn", "2a", 0, 0, 0], ["F", "4f", 0.3032, 0.3032, 0]], "relaxed_in": "optB88-vdW", "starting_structure": "a measured one from the Crystallography Open Database", "before_relaxation": {"space_group": "P4_2/mnm", "cell": {"a": 4.874, "c": 3.311}, "sites": [["Mn", "2a", 0, 0, 0], ["F", "4f", 0.3053, 0.3053, 0]]}}, "measured": ["Measured at an unlisted temperature: a = 4.874 Å and c = 3.311 Å (Baur and Khan, Acta Crystallographica B, 1971; COD 9007535). The relaxed volume is 0.6% larger. In the measured cell, the relaxed fractional coordinates put every atom within 0.02 Å of its measured place."], "notes_on_the_results": {"notes": ["Relaxed MnF₂: space group P4_2/mnm, 6 atoms in the primitive cell, 13.18 Å³ per atom, 3.90 g/cm³", "Neighbours: Mn has 6 F (2 at 2.10 and 4 at 2.14 Å) [MnF₆ octahedron, angles 79 to 101°]. F has 3 Mn (1 at 2.10 and 2 at 2.14 Å). The shortest Mn–Mn distance is 3.31 Å.", "Formation energy: −2.529 eV per atom, from antiferromagnetic γ-Mn (space group I4/mmm, not its usual form) and F₂ molecules.", "Magnetism: antiferromagnetic, with no net moment. Spins are parallel out to 3.31 Å, and opposed in all of the Mn–Mn pairs at 3.83 Å and in none at 4.89 Å. The spins form alternating (100) layers, 2.4 Å apart. The moments within atomic spheres, whose radii are about 0.4 of each atom's shortest bond and so grow with it, are Mn ±4.14 μB.", "This is the lowest state found from nine collinear starts. On the structure relaxed from parallel spins, rougher runs with fewer k-points give the states these energies in meV per Mn, by the share of Mn–Mn pairs that are opposed: this order (none at 3.33 Å, all at 3.84 Å and none at 4.90 Å), −55; half at 3.33 Å, 3/4 at 3.84 Å and none at 4.90 Å, −42; all at 3.33 Å, half at 3.84 Å and all at 4.90 Å, −35; all at 3.33 Å, half at 3.84 Å and none at 4.90 Å, −34; parallel, 0. With each relaxed and with the full k-points, this state lies 57 meV per Mn below parallel spins. The list leaves out further states, from −34 up.", "Band gap (optB88-vdW): 2.23 eV, indirect, from a point near k = (0.3, 0.3, 0.5) to Γ. The least direct gap is 2.31 eV, at Γ. Here k is in the reciprocal axes of the conventional cell."]}, "run_times": {"this_calculation": ["VASP, optB88-vdW single point, 12 runs (spin-polarised): from 20 s (6 atoms, 64 k-points, light settings) to 95 s (12 atoms, 32 k-points, light settings) on 16 vCPUs, summing to 9.6 min.", "VASP, optB88-vdW single point, 2 runs (24 atoms, 18 k-points, spin-polarised, light settings): 92 s to 5.2 min each on 32 vCPUs (AMD EPYC).", "The learned potential PET-OMat, finite-difference Hessian to precondition DFT's relaxation, 2 runs (6 atoms): 9 to 11 s each on 4 vCPUs (AMD EPYC).", "VASP, optB88-vdW relaxation, 2 runs (6 atoms, 54 k-points, spin-polarised, 3 steps): 80 s to 2.2 min each on 16 vCPUs (Intel Xeon).", "VASP, optB88-vdW single point with band energies (6 atoms, 250 k-points, bands at 210 k-points, spin-polarised): 1.9 min on 16 vCPUs (AMD EPYC).", "Together these used 7.6 vCPU-hours."]}}